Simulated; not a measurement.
{"formula": "AgCrO4", "space_group": "C2/m", "property": "Bader charges", "method": {"name": "r²SCAN+rVV10, with Bader's analysis of the density", "program": "our DFT code", "known_error": "In our tests on over 100 crystals, our DFT code's and VASP's mean charges of an element differed by 0.01 e in the median, and by about 0.3 e at most, in perchlorates, where our DFT code's match a calculation with all the electrons."}, "notes": ["Sites are numbered by element in the order of the structure's list, and are given only where an element's atoms differ by 0.05 e or more.", "A Bader charge is not an oxidation state: in a salt it's usually smaller, and in an alloy it also counts how the atoms share the space.", "Our own script averages the atoms' charges, and gives any maximum of the density on a bond between two like atoms of a non-metal or metalloid to those atoms.", "The remaining notes are on the crystal's structure and ground state.", "Without a U, the gap in r²SCAN+rVV10 of a compound with moments on an open d shell can be several times too narrow.", "r²SCAN+rVV10 can choose the wrong magnetic order, or give one to a crystal that really has none."], "values": {"mean_charges_e": {"Ag": 1.16, "Cr": 2.16, "O": -0.83}, "charges_of_unlike_sites_e": {"O1": -0.91, "O2": -0.91, "O3": -0.75}, "mean_basin_volumes_Å3": {"Ag": 15.1, "Cr": 7.3, "O": 14.7}}, "structure": {"cell": {"a": 10.656, "b": 6.641, "c": 5.129, "beta": 115.52}, "sites": [["Ag", "4g", 0, 0.2491, 0], ["Cr", "4i", 0.1963, 0, 0.6214], ["O", "4i", 0.1224, 0, 0.2504], ["O", "4i", 0.3751, 0, 0.7704], ["O", "8j", 0.1451, 0.197, 0.7235]], "relaxed_in": "r²SCAN+rVV10", "starting_structure": "a calculated one from the Alexandria database"}, "ground_state": {"method": "r²SCAN+rVV10", "program": "our DFT code", "energy_above_hull_meV_per_atom": 75, "magnetic_order": "antiferromagnetic"}, "notes_on_the_results": {"notes": ["The remaining notes are on the crystal's structure and ground state.", "The crystal's relaxation began in space group C2/c with 12 atoms in the primitive cell, and didn't keep that symmetry.", "Another structure of this formula, one from the Materials Project in space group Cmcm, lies 16 meV per atom below the crystal."]}, "run_times": {"this_property": ["Our DFT code, r²SCAN+rVV10 single point with Bader charges (24 atoms, 144 k-points, spin-polarised): 2.3 min on 16 vCPUs (Intel Xeon)."]}}